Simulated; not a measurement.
{"formula": "Sr2Au4Ga3Al", "space_group": "P-4m2", "property": "orbital make-up of the electronic states", "method": {"name": "r²SCAN, with Löwdin's projections of the states", "program": "our DFT code", "known_error": "In our tests on 61 crystals, our DFT code and VASP agreed within 0.05 eV on a centre and 1 point on a share nine times in ten, but another choice of orbitals often changes a share by 10 to 60% of itself, and typically moves a centre by 0.1 eV, or by 0.3 for an early metal's d and 0.7 for a metal's p."}, "notes": ["Our DFT code projects the states on free atoms' orbitals, made orthogonal by Löwdin's method, and our own script averages over energy, so counts and shares are approximate.", "A shell's centre is the mean energy of the middle 80% of its filled states, over all its element's atoms, and its marks are the means around their 10% and 90% points. Its count includes its share of the bonds, so a formally empty shell has one too.", "Energies are from the Fermi level, and states are counted down to −12 eV, or −17 for Ga 4s, Ga 4p and Al 3p. A shell may have gaps between its marks, so its centre is a mean and needn't be a level. Weight in a distant band can pull a mark far out, and the centre too.", "Densities of states are of both spins, and are converged to about 5%, except beside narrow peaks and in dips. Those at the Fermi level are averaged over about 0.1 eV, so beside a steep edge they take in its tail.", "The rest of the states lies in shells that aren't named, such as most elements' outer s, or in no orbital, as between the atoms. Most metals' empty p shells aren't projected on, so their neighbours' counts and shares take in part of that weight.", "The empty d shell of Sr is projected on for the shares, and not for the counts.", "The d shell of Sr is wide enough to take in part of the neighbours' states, so its weight at the Fermi level can be too high.", "These states are calculated without spin–orbit coupling, which would split Au 5d."], "values": {"filled_shells": {"Au 5d": {"electrons_per_atom": 9.6, "centre_eV": -5.13, "lower_mark_eV": -6.2, "upper_mark_eV": -3.9}, "Ga 4s": {"electrons_per_atom": 1.5, "centre_eV": -6.36, "lower_mark_eV": -8.9, "upper_mark_eV": -1.4}, "Ga 4p": {"electrons_per_atom": 2.6, "centre_eV": -2.98, "lower_mark_eV": -6.4, "upper_mark_eV": -0.3}, "Al 3p": {"electrons_per_atom": 2.4, "centre_eV": -3.06, "lower_mark_eV": -7.3, "upper_mark_eV": -0.3}}, "states_at_the_fermi_level_per_eV_per_atom": 0.41, "mean_states_per_eV_per_atom_in_ranges_from_the_fermi_level": {"−1.5 to 0 eV": 0.41, "−0.3 to 0 eV": 0.46, "0 to 0.3 eV": 0.37, "0 to 1.5 eV": 0.35}, "shares_at_the_fermi_level_percent": {"Ga 4p": 41, "Sr 4d": 24, "Al 3p": 11, "Au 5d": 9, "Ga 4s": 3, "the rest": 11}, "states_at_the_fermi_level_per_eV_per_atom_of_its_element": {"Sr 4d": 0.5, "Au 5d": 0.095, "Ga 4s": 0.044, "Ga 4p": 0.56, "Al 3p": 0.47}}, "structure": {"cell": {"a": 4.493, "c": 10.564}, "sites": [["Sr", "2g", 0, 0.5, 0.2473], ["Au", "1a", 0, 0, 0], ["Au", "1b", 0.5, 0.5, 0], ["Au", "2g", 0, 0.5, 0.6272], ["Ga", "1c", 0.5, 0.5, 0.5], ["Ga", "2g", 0, 0.5, 0.8733], ["Al", "1d", 0, 0, 0.5]], "relaxed_in": "r²SCAN", "starting_structure": "a calculated one from the Alexandria database"}, "ground_state": {"method": "r²SCAN", "program": "our DFT code", "energy_above_hull_meV_per_atom": 4, "magnetic_order": "none"}, "notes_on_the_results": {"notes": ["Within 1.5 eV of the Fermi level the density of states, per eV and atom and averaged over about 0.1 eV, is highest (0.52) at −0.35 eV. Within 1.5 eV of the Fermi level it is lowest (0.29) at +1.45 eV."]}, "run_times": {"this_property": ["Our DFT code, r²SCAN single point with density of states, 2 runs (10 atoms, 256 k-points, 1,575-point k-mesh for the density of states): 35 to 46 s each on 16 vCPUs.", "Of these, the runs added for the analysis of the shells (methods run: r²SCAN) used 12 vCPU-minutes.", "Of these, the runs added for the analysis of the Fermi level (methods run: r²SCAN) used 9.3 vCPU-minutes.", "A calculation may also rest on runs that weren't added for it."]}}